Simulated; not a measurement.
{"formula": "KNaMoBr6", "space_group": "P-31c", "property": "magnetic ground state among collinear orders", "method": {"name": "r²SCAN+U+rVV10 (U = 2.7 eV on Mo)", "program": "dft", "known_error": "On oxides and halides with a U in our tests, it told rightly whether a magnet has a net moment or is an antiferromagnet in 158 of 184, missed measured ordered moments by 0.3 μB on average, and gave an order to 10 of 11 that really have none. Its competing phases and elements may have used any of our builds. Put on one zero, their energies agreed within 0.13 meV per atom in nine of ten, but about one magnetic run in fifty ended in another state."}, "notes": ["The moments are spins alone, and a site's is that within a sphere whose radius is about 0.4 of its atom's shortest bond. That holds only a third to three quarters of a 4d or 5d ion's spin."], "caution": "Some of these results are doubtful; see the notes after them.", "structure": {"cell": {"a": 7.225, "c": 13.032}, "sites": [["K", "2b", 0, 0, 0], ["Na", "2c", "1/3", "2/3", 0.25], ["Mo", "2d", "2/3", "1/3", 0.25], ["Br", "12i", 0.0378, 0.3855, 0.6359]], "relaxed_in": "r²SCAN+U+rVV10 (U = 2.7 eV on Mo)", "starting_structure": "a calculated one from the Alexandria database"}, "values": {"magnetic_order": "ferromagnetic", "kind_of_order_is_decided_in_this_method": true, "net_moment_μB_per_formula_unit": 2.0, "magnetisation_T": 0.079, "site_moments_μB": {"Mo": 1.64}, "list_of_orders": [{"order": "parallel spins", "energy_meV_per_magnetic_atom": 0}, {"order": "spins opposed in none of the Mo–Mo pairs at 7.22 Å and half at 7.74 Å", "energy_meV_per_magnetic_atom": 1.1}, {"order": "spins opposed in 2/3 of the Mo–Mo pairs at 7.22 Å and 1/3 at 7.74 Å", "energy_meV_per_magnetic_atom": 1.6}, {"order": "spins opposed in 2/3 of the Mo–Mo pairs at 7.22 Å and half at 7.74 Å", "energy_meV_per_magnetic_atom": 2.0}]}, "ground_state": {"method": "r²SCAN+U+rVV10", "program": "dft", "energy_above_hull_meV_per_atom": 76}, "notes_on_the_results": {"notes": ["By their coarse meshes of k-points, the list's energies can be several meV off.", "This is the lowest state found from seven collinear starts. The list's distances and energies, per Mo, are from rougher runs with fewer k-points, on the structure relaxed from parallel spins. With the full k-points, and relaxed only where that promised a gain, the best other state lies 1.1 meV per Mo higher. The list leaves out further states, from +2.3 up.", "The electrons with a U may settle in several states, and this is the lowest that a search found in this cell.", "The gap in r²SCAN+U+rVV10 may be too narrow, but a U on Mo or W can also open a gap in a crystal that is really a metal."]}}